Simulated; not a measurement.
{"formula": "Nb4GeC3", "space_group": "P6_3/mmc", "property": "electric field gradients and quadrupole couplings", "method": {"name": "r²SCAN", "program": "dft", "known_error": "In our tests on 74 crystals, 83 quadrupole couplings of various elements lay typically 10% from the measured ones, and within 25% four times in five, though small ones can be far off."}, "notes": ["The gradients are for atoms at rest. Vzz is the tensor's principal value of largest size. A coupling is the size of eQVzz/h, for the isotope's tabulated quadrupole moment Q (Stone, IAEA, INDC(NDS)-0833, 2021). A site's number counts its element's sites in the structure's order."], "caution": "Some of these results are doubtful; see the notes after them.", "structure": {"cell": {"a": 3.183, "c": 23.368}, "sites": [["Nb", "4e", 0, 0, 0.1609], ["Nb", "4f", "1/3", "2/3", 0.0569], ["Ge", "2c", "1/3", "2/3", 0.25], ["C", "2a", 0, 0, 0], ["C", "4f", "1/3", "2/3", 0.6114]], "relaxed_in": "r²SCAN", "starting_structure": "a calculated one from the Open Quantum Materials Database"}, "values": {"sites": {"Nb1": {"Vzz_1e21_V_per_m2": 3.06, "asymmetry": 0.0, "Vzz_axis": "along c", "isotope": "93Nb", "quadrupole_coupling_size_MHz": 23.7, "highest_NQR_line_MHz": 3.95}, "Nb2": {"Vzz_1e21_V_per_m2": -0.91, "asymmetry": 0.0, "Vzz_axis": "along c", "isotope": "93Nb", "quadrupole_coupling_size_MHz": 7.03, "highest_NQR_line_MHz": 1.17}, "Ge": {"Vzz_1e21_V_per_m2": -17.2, "asymmetry": 0.0, "isotope": "73Ge", "quadrupole_coupling_size_MHz": 81.4, "highest_NQR_line_MHz": 13.6}, "C1": {"Vzz_1e21_V_per_m2": -0.24, "asymmetry": 0.0}, "C2": {"Vzz_1e21_V_per_m2": 0.16, "asymmetry": 0.0}}}, "ground_state": {"method": "r²SCAN", "program": "dft", "energy_above_hull_meV_per_atom": 17, "magnetic_order": "none"}, "notes_on_the_results": {"notes": ["By Löwdin's projections, Nb1's d orbitals hold 4.19 electrons, and dxy + dx²−y² − (dxz + dyz)/2 − dz² is +0.02, with z along the axis of Vzz; Nb2's d orbitals hold 3.93 electrons, and dxy + dx²−y² − (dxz + dyz)/2 − dz² is 0.00, with z along the axis of Vzz. These counts move charge from anions to cations, so they compare only between sites with like neighbours, and to about 0.03 electron. A positive imbalance makes Vzz more positive, but uneven p orbitals, which aren't counted, often outweigh it.", "At Ge, C1 and C2, a coarser mesh of k-points may change the gradient by up to a quarter, or by 0.04 × 10²¹ V/m² where it is small."]}, "run_times": {"this_property": ["r²SCAN single point with electric field gradients, 2 runs (16 atoms): 7 s (768 k-points) and 11 s (1,200 k-points) on 16 vCPUs (AMD EPYC).", "r²SCAN single point (16 atoms, 768 k-points): 9 s on 16 vCPUs (AMD EPYC).", "Together these used 7.2 vCPU-minutes."]}}